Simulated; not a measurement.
{"formula": "RbCa(CO3)F", "space_group": "P-62m", "property": "lattice thermal conductivity", "of": {"temperature_K": 600}, "method": {"name": "the phonons' Boltzmann equation with three-phonon, four-phonon and isotope scattering, and wave-like tunnelling between branches, on forces from r²SCAN", "program": "The DFT code, phono3py 4.13 and FourPhonon 1.3, with our own scripts for the force constants", "known_error": "In our tests near 300 K, some in PBEsol, crystals that were too anharmonic for this method or had imaginary modes came out at 0.3 to 4 times the measured value."}, "notes": ["An element's sites are numbered in the order in which the structure lists them.", "Wavevectors q are in the reciprocal axes of the conventional cell.", "The remaining notes are on the crystal's structure and ground state.", "The gap in r²SCAN is typically 20 to 30% too narrow, by our tests."], "caution": "Some of these results are doubtful; see the notes after them.", "structure": {"cell": {"a": 9.163, "c": 4.433}, "sites": [["Rb", "3f", 0.2812, 0, 0], ["Ca", "3g", 0.6125, 0, 0.5], ["C", "1b", 0, 0, 0.5], ["C", "2d", "1/3", "2/3", 0.5], ["O", "3g", 0.8599, 0, 0.5], ["O", "6k", 0.2054, 0.516, 0.5], ["F", "3f", 0.6157, 0, 0]], "relaxed_in": "r²SCAN", "starting_structure": "a measured one from the Crystallography Open Database"}, "values": {"conductivity_W_per_m_K": null}, "ground_state": {"method": "r²SCAN", "program": "dft", "energy_above_hull_meV_per_atom": 0, "magnetic_order": "none"}, "notes_on_the_results": {"notes": ["The conductivity isn't settled, since at 600 K the calculated widths of its phonons are on average 54.2% of their frequencies, counting none as over 100%, and we trust this perturbation theory only up to 8%. Without four-phonon scattering, whose calculated rates are unsure once they are so high, the mean width would be 13.8%. The fitted force constants give no imaginary phonon.", "The solution itself came to 0.81 W/(m K), as a mean over directions. That and the figures below may be far off, and count as no values. In our tests, crystals that were too anharmonic mostly came out at 0.4 to 0.9 times their measured conductivities, but CuI at 4 times. The force constants were fitted to the forces in 68 randomly displaced supercells, with Born charges found by perturbation theory with r²SCAN.", "By direction, the solution came to 0.93 W/(m K) in the plane of a and b, and 0.56 along c.", "The heat capacity is 2.36 MJ/(m³ K). In displacements as large as classical thermal motion's, the cubic forces are 21% of the harmonic ones. The strongest bonds set that figure, which says little of a loosely held atom. Over all the modes, most of which carry little heat, the phonons' widths are on average 54.2% of their frequencies, and would be 13.8% without four-phonon scattering. Four-phonon collisions make 52% of the scattering of those that carry the heat.", "Half of the heat is carried by phonons below 264 cm⁻¹, and nine tenths below 326, in a spectrum that reaches 1530 and whose widest gap runs from 1135 to 1432. Half is carried by free paths of over 0.68 nm, in modes that hold 2.4% of the heat capacity. Half is carried by phonons that are faster than 4.2 km/s, and half by those that live longer than 0.17 ps. These medians follow whichever modes still carry the heat, so more scattering can raise them.", "By frequency, in steps of 50 cm⁻¹ from zero, the shares of the heat are 9, 1, 3, 7, 25, 35, 11, 0 and 6%, with 3% above 450. By branch, counted from the lowest at each wavevector, the first 6 carry 1, 7, 2, 0, 0 and 0%, and the other 57 together 90%.", "These are the 8 modes with the largest shares of the heat on this mesh of 325 wavevectors, each with its number of equivalent wavevectors, its frequency, speed and lifetime, and their joint share: branch 2 at q = (1/5, 0, 0), ×6, 25 cm⁻¹, 2.9 km/s, 1.3 ps, 3.0%; branch 2 at q = (1/5, 0, 1/13), ×12, 33 cm⁻¹, 3.3 km/s, 0.66 ps, 3.0%; branch 36 at q = (1/5, 0, 4/13), ×12, 263 cm⁻¹, 5.5 km/s, 0.22 ps, 2.0%; branch 36 at q = (1/5, 1/5, 4/13), ×12, 265 cm⁻¹, 5.6 km/s, 0.20 ps, 1.9%; branch 42 at q = (1/5, 0, 1/13), ×12, 321 cm⁻¹, 6.4 km/s, 0.16 ps, 1.9%; branch 34 at q = (1/5, 1/5, 3/13), ×12, 234 cm⁻¹, 5.5 km/s, 0.21 ps, 1.8%; branch 34 at q = (1/5, 0, 3/13), ×12, 236 cm⁻¹, 5.0 km/s, 0.21 ps, 1.6%; branch 32 at q = (2/5, 0, 3/13), ×12, 232 cm⁻¹, 5.8 km/s, 0.15 ps, 1.5%. The modes nearest Γ also stand for the longer waves that the mesh misses, so their shares, and those of the lowest frequencies, depend on the mesh. The four-phonon rates are sampled at random, so the lifetime and share of a mode that is scattered mostly that way can be far off.", "It would be 56% higher without four-phonon scattering, the same with one isotope of each element, and the same by relaxation times, which treat every collision as resisting the flow. Tunnelling between modes gives 78% of it, or 0.63 W/(m K), which is left out of the shares of the heat above. In grains of 100 nm, whose walls scatter every phonon, it is 0.81 W/(m K), or 100% as much. That includes 0.63 W/(m K) of tunnelling, which was calculated again with the walls' scattering added to the modes' widths. Of the heat in those grains, tunnelling aside, half is carried below 264 cm⁻¹ and nine tenths below 326, and the lowest three branches carry 9%. With tunnelling, the conductivity within such a grain is 0.93 W/(m K) along a, 0.93 along b and 0.56 along c. Tunnelling isn't calculated again for the mean values without four-phonon scattering and with one isotope of each element, but is held at 0.63 W/(m K).", "By the fitted force constants, the lowest optical mode at Γ is 59 cm⁻¹, moving the atoms mostly perpendicular to c, with 91% of its kinetic energy on Rb; and the lowest mode of the waves that double the cell, at A, is 34 cm⁻¹, with 46% of its kinetic energy on Rb, 29% on F and 20% on O (20% on O2). Under 40 cm⁻¹ the fit can be off by tens of cm⁻¹, and can hide a weak instability. A mode can be low because its atoms are heavy, so these shares needn't show which atom is held most loosely.", "At 600 K its phonons are strongly damped. Heat then also shifts their frequencies, which is left out, and can change the value by a third or more. The widths and the four-phonon share may be too high, and the conductivity too low, since the crystal has stiff bonds, with phonons up to 1530 cm⁻¹, and where such bonds swing, as in a molecular ion, this method can overstate four-phonon scattering.", "A separate calculation of its harmonic spectrum, by frozen waves, found no imaginary mode at its own wavevectors."]}, "run_times": {"this_property": ["Drawing of randomly displaced supercells: 3 s on 4 vCPUs (Intel Xeon).", "r²SCAN single point, 10 runs: from 20 s (84 atoms, 2 k-points) to 23 s (63 atoms, 4 k-points) on 4 vCPUs (AMD EPYC), summing to 3.5 min.", "r²SCAN single point, 62 runs: from 6 s (84 atoms, 3 k-points) to 26 s (105 atoms, 2×2×2 k-mesh) on 16 vCPUs (AMD EPYC), summing to 14 min.", "r²SCAN DFPT permittivity and Born charges with their ground state (21 atoms, 45 k-points, further k-points of its own for the field's response): 21 s on 16 vCPUs (AMD EPYC).", "phono3py and FourPhonon, phonon Boltzmann transport with three-phonon scattering and randomly sampled four-phonon processes, after a fit of force constants to given forces (21 atoms, 325 three-phonon q-points): 2.9 min on 16 vCPUs (Intel Xeon).", "Together these used 4.7 vCPU-hours."]}}